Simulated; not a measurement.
{"formula": "ScRhF6", "space_group": "R-3", "property": "Bader charges", "method": {"name": "r²SCAN, with Bader's analysis of the density", "program": "our DFT code", "known_error": "In our tests on over 100 crystals, our DFT code's and VASP's mean charges of an element differed by 0.01 e in the median, and by about 0.3 e at most, in perchlorates, where our DFT code's match a calculation with all the electrons."}, "notes": ["A Bader charge is not an oxidation state: in a salt it's usually smaller, and in an alloy it also counts how the atoms share the space.", "Our own script averages the atoms' charges, and gives any maximum of the density on a bond between two like atoms of a non-metal or metalloid to those atoms.", "The remaining notes are on the crystal's structure and ground state.", "In our tests on compounds of Rh, Ir, Pd, Pt or Au with oxygen or a halogen, the gap in r²SCAN was typically 30 to 50% narrower than HSE06's, which may itself be too wide."], "structure": {"cell": {"a": 5.125, "c": 13.944}, "sites": [["Sc", "3a", 0, 0, 0], ["Rh", "3b", 0, 0, 0.5], ["F", "18f", 0.0053, 0.3717, 0.2494]], "relaxed_in": "r²SCAN", "starting_structure": "a calculated one, made by putting other elements into a structure from the Materials Project or the Crystallography Open Database and relaxing it with the learned potential PET-OMat"}, "values": {"mean_charges_e": {"Sc": 2.27, "Rh": 1.76, "F": -0.67}, "mean_basin_volumes_Å3": {"Sc": 8.2, "Rh": 11.8, "F": 14.3}}, "ground_state": {"method": "r²SCAN", "program": "our DFT code", "energy_above_hull_meV_per_atom": 22, "magnetic_order": "none"}, "run_times": {"this_property": ["Our DFT code, r²SCAN single point with Bader charges (8 atoms, 432 k-points): 12 s on 4 vCPUs (AMD EPYC)."]}}